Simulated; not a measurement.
{"series": "Monolayers of α-In₂Se₃'s type, with Se–X–Se–Ga–Se from the bottom", "what_changes": "the element X", "about": "These values are gathered from the members' own records, and the series may have further members that aren't given here. A pair of members is compared in the methods that have both. The methods disagree on it if two put it in opposite orders, each by more than any stated margin, and it's otherwise too close to tell if one is within that margin. Signs are counted likewise. A percentage is null where the mean size is within the margin. Agreement between methods doesn't show that they're right.", "quantities": [{"quantity": "the size of the polarisation, in pC/m", "methods_and_checks": ["Plane-wave PAW DFT in VASP, for free-standing layers with static nuclei, each in its method's own structure. Any values in HSE06 or the RPA are instead single points on the r²SCAN+rVV10 structures. Each layer's type of structure is assumed, and it may never have been made in that form. The cell is hexagonal, with 5 atoms. In the polar form the planes are stacked as AbBcA from the bottom, so that the lower metal is fourfold and the upper one sixfold, and reversal swaps those. The polar shift is the middle anion's height over the metals' mean. A metal counts as sixfold if its second distance to that anion is under 1.38 times its first, unless both metals' are over 1.3 times and they have slid over 0.3 of the lattice constant from the stacking AbCaB. The barrier is the top of the path over the polar form, with that form's lattice held. Polarisations, energies and gaps weren't checked against measurements. r²SCAN+rVV10's polar displacements are 21% off those measured in bulk crystals."], "members": [{"member": "AlGaSe₃ (Se–Al–Se–Ga–Se from the bottom)", "note": "In r²SCAN+rVV10, r²SCAN, PBEsol and LDA another form lies lower. Its two polarities differ, and r²SCAN+rVV10's barrier back is 339 meV. In PBEsol and LDA its energies are single points with 18×18 k-points, which is finer than in most cases.", "r²SCAN+rVV10": 12.59, "r²SCAN": 12.43, "PBEsol": 11.46, "LDA": 11.7, "HSE06": 12.7}, {"member": "Ga₂Se₃", "note": "Its own record lists a doubt.", "r²SCAN+rVV10": 11.38, "r²SCAN": 11.2, "PBEsol": 10.42, "LDA": 10.7, "HSE06": 11.77}], "agreement": {"margin": 0.1, "all methods": {"on_each_member's_sign": {"agree": 2, "disagree": 0}, "on_each_pair's_order": {"agree": 1, "disagree": 0}}, "r²SCAN against r²SCAN+rVV10": {"on_each_member's_sign": {"agree": 2, "disagree": 0}, "on_each_pair's_order": {"agree": 1, "disagree": 0}, "mean_difference": -0.17, "mean_absolute_difference_as_percent_of_the_mean_size": 1.4, "mean_absolute_difference_in_changes_between_members_as_percent_of_their_mean_size": 1.7}, "PBEsol against r²SCAN+rVV10": {"on_each_member's_sign": {"agree": 2, "disagree": 0}, "on_each_pair's_order": {"agree": 1, "disagree": 0}, "mean_difference": -1.04, "mean_absolute_difference_as_percent_of_the_mean_size": 8.7, "mean_absolute_difference_in_changes_between_members_as_percent_of_their_mean_size": 14.0}, "LDA against r²SCAN+rVV10": {"on_each_member's_sign": {"agree": 2, "disagree": 0}, "on_each_pair's_order": {"agree": 1, "disagree": 0}, "mean_difference": -0.785, "mean_absolute_difference_as_percent_of_the_mean_size": 6.5, "mean_absolute_difference_in_changes_between_members_as_percent_of_their_mean_size": 17.4}, "HSE06 against r²SCAN+rVV10": {"on_each_member's_sign": {"agree": 2, "disagree": 0}, "on_each_pair's_order": {"agree": 1, "disagree": 0}, "mean_difference": 0.25, "mean_absolute_difference_as_percent_of_the_mean_size": 2.1, "mean_absolute_difference_in_changes_between_members_as_percent_of_their_mean_size": 23.1}}}, {"quantity": "the barrier to uniform reversal with the lattice held, in meV per cell", "methods_and_checks": ["Plane-wave PAW DFT in VASP, for free-standing layers with static nuclei, each in its method's own structure. Any values in HSE06 or the RPA are instead single points on the r²SCAN+rVV10 structures. Each layer's type of structure is assumed, and it may never have been made in that form. The cell is hexagonal, with 5 atoms. In the polar form the planes are stacked as AbBcA from the bottom, so that the lower metal is fourfold and the upper one sixfold, and reversal swaps those. The polar shift is the middle anion's height over the metals' mean. A metal counts as sixfold if its second distance to that anion is under 1.38 times its first, unless both metals' are over 1.3 times and they have slid over 0.3 of the lattice constant from the stacking AbCaB. The barrier is the top of the path over the polar form, with that form's lattice held. Polarisations, energies and gaps weren't checked against measurements. r²SCAN+rVV10's polar displacements are 21% off those measured in bulk crystals."], "members": [{"member": "AlGaSe₃ (Se–Al–Se–Ga–Se from the bottom)", "note": "In r²SCAN+rVV10, r²SCAN, PBEsol and LDA another form lies lower. Its two polarities differ, and r²SCAN+rVV10's barrier back is 339 meV. In PBEsol and LDA its energies are single points with 18×18 k-points, which is finer than in most cases.", "r²SCAN+rVV10": 8.23, "r²SCAN": 3.66, "PBEsol": 7.46, "LDA": 6.71, "HSE06": 0.81}, {"member": "Ga₂Se₃", "note": "Its own record lists a doubt.", "r²SCAN+rVV10": 42.11, "r²SCAN": 30.64, "PBEsol": 81.69, "LDA": 92.82, "HSE06": 27.68}], "agreement": {"margin": 0.5, "all methods": {"on_each_member's_sign": {"agree": 2, "disagree": 0}, "on_each_pair's_order": {"agree": 1, "disagree": 0}}, "r²SCAN against r²SCAN+rVV10": {"on_each_member's_sign": {"agree": 2, "disagree": 0}, "on_each_pair's_order": {"agree": 1, "disagree": 0}, "mean_difference": -8.02, "mean_absolute_difference_as_percent_of_the_mean_size": 31.9, "mean_absolute_difference_in_changes_between_members_as_percent_of_their_mean_size": 20.4}, "PBEsol against r²SCAN+rVV10": {"on_each_member's_sign": {"agree": 2, "disagree": 0}, "on_each_pair's_order": {"agree": 1, "disagree": 0}, "mean_difference": 19.4, "mean_absolute_difference_as_percent_of_the_mean_size": 80.2, "mean_absolute_difference_in_changes_between_members_as_percent_of_their_mean_size": 119.1}, "LDA against r²SCAN+rVV10": {"on_each_member's_sign": {"agree": 2, "disagree": 0}, "on_each_pair's_order": {"agree": 1, "disagree": 0}, "mean_difference": 24.6, "mean_absolute_difference_as_percent_of_the_mean_size": 103.8, "mean_absolute_difference_in_changes_between_members_as_percent_of_their_mean_size": 154.2}, "HSE06 against r²SCAN+rVV10": {"on_each_member's_sign": {"agree": 2, "disagree": 0}, "on_each_pair's_order": {"agree": 1, "disagree": 0}, "mean_difference": -10.9, "mean_absolute_difference_as_percent_of_the_mean_size": 43.4, "mean_absolute_difference_in_changes_between_members_as_percent_of_their_mean_size": 20.7}}}, {"quantity": "the energy with sixfold metals and the middle anion centred (AbCaB) over the polar form's, on that form's lattice, in meV per cell", "methods_and_checks": ["Plane-wave PAW DFT in VASP, for free-standing layers with static nuclei, each in its method's own structure. Any values in HSE06 or the RPA are instead single points on the r²SCAN+rVV10 structures. Each layer's type of structure is assumed, and it may never have been made in that form. The cell is hexagonal, with 5 atoms. In the polar form the planes are stacked as AbBcA from the bottom, so that the lower metal is fourfold and the upper one sixfold, and reversal swaps those. The polar shift is the middle anion's height over the metals' mean. A metal counts as sixfold if its second distance to that anion is under 1.38 times its first, unless both metals' are over 1.3 times and they have slid over 0.3 of the lattice constant from the stacking AbCaB. The barrier is the top of the path over the polar form, with that form's lattice held. Polarisations, energies and gaps weren't checked against measurements. r²SCAN+rVV10's polar displacements are 21% off those measured in bulk crystals."], "members": [{"member": "AlGaSe₃ (Se–Al–Se–Ga–Se from the bottom)", "note": "In r²SCAN+rVV10, r²SCAN, PBEsol and LDA another form lies lower. Its two polarities differ, and r²SCAN+rVV10's barrier back is 339 meV. In PBEsol and LDA its energies are single points with 18×18 k-points, which is finer than in most cases.", "r²SCAN+rVV10": 224.32, "r²SCAN": 273.29, "PBEsol": 51.74, "LDA": 38.94, "HSE06": 235.38}, {"member": "Ga₂Se₃", "note": "Its own record lists a doubt.", "r²SCAN+rVV10": 463.84, "r²SCAN": 518.63, "PBEsol": 355.42, "LDA": 339.89, "HSE06": 515.83}], "agreement": {"margin": 0.5, "all methods": {"on_each_member's_sign": {"agree": 2, "disagree": 0}, "on_each_pair's_order": {"agree": 1, "disagree": 0}}, "r²SCAN against r²SCAN+rVV10": {"on_each_member's_sign": {"agree": 2, "disagree": 0}, "on_each_pair's_order": {"agree": 1, "disagree": 0}, "mean_difference": 51.9, "mean_absolute_difference_as_percent_of_the_mean_size": 15.1, "mean_absolute_difference_in_changes_between_members_as_percent_of_their_mean_size": 2.4}, "PBEsol against r²SCAN+rVV10": {"on_each_member's_sign": {"agree": 2, "disagree": 0}, "on_each_pair's_order": {"agree": 1, "disagree": 0}, "mean_difference": -140.0, "mean_absolute_difference_as_percent_of_the_mean_size": 40.8, "mean_absolute_difference_in_changes_between_members_as_percent_of_their_mean_size": 26.8}, "LDA against r²SCAN+rVV10": {"on_each_member's_sign": {"agree": 2, "disagree": 0}, "on_each_pair's_order": {"agree": 1, "disagree": 0}, "mean_difference": -155.0, "mean_absolute_difference_as_percent_of_the_mean_size": 45.0, "mean_absolute_difference_in_changes_between_members_as_percent_of_their_mean_size": 25.6}, "HSE06 against r²SCAN+rVV10": {"on_each_member's_sign": {"agree": 2, "disagree": 0}, "on_each_pair's_order": {"agree": 1, "disagree": 0}, "mean_difference": 31.5, "mean_absolute_difference_as_percent_of_the_mean_size": 9.2, "mean_absolute_difference_in_changes_between_members_as_percent_of_their_mean_size": 17.1}}}, {"quantity": "the polar shift, in Å", "methods_and_checks": ["Plane-wave PAW DFT in VASP, for free-standing layers with static nuclei, each in its method's own structure. Any values in HSE06 or the RPA are instead single points on the r²SCAN+rVV10 structures. Each layer's type of structure is assumed, and it may never have been made in that form. The cell is hexagonal, with 5 atoms. In the polar form the planes are stacked as AbBcA from the bottom, so that the lower metal is fourfold and the upper one sixfold, and reversal swaps those. The polar shift is the middle anion's height over the metals' mean. A metal counts as sixfold if its second distance to that anion is under 1.38 times its first, unless both metals' are over 1.3 times and they have slid over 0.3 of the lattice constant from the stacking AbCaB. The barrier is the top of the path over the polar form, with that form's lattice held. Polarisations, energies and gaps weren't checked against measurements. r²SCAN+rVV10's polar displacements are 21% off those measured in bulk crystals."], "members": [{"member": "AlGaSe₃ (Se–Al–Se–Ga–Se from the bottom)", "note": "In r²SCAN+rVV10, r²SCAN, PBEsol and LDA another form lies lower. Its two polarities differ, and r²SCAN+rVV10's barrier back is 339 meV. In PBEsol and LDA its energies are single points with 18×18 k-points, which is finer than in most cases.", "r²SCAN+rVV10": 0.336, "r²SCAN": 0.335, "PBEsol": 0.355, "LDA": 0.355}, {"member": "Ga₂Se₃", "note": "Its own record lists a doubt.", "r²SCAN+rVV10": 0.361, "r²SCAN": 0.362, "PBEsol": 0.378, "LDA": 0.375}], "agreement": {"margin": 0.01, "all methods": {"on_each_member's_sign": {"agree": 2, "disagree": 0}, "on_each_pair's_order": {"agree": 1, "disagree": 0}}, "r²SCAN against r²SCAN+rVV10": {"on_each_member's_sign": {"agree": 2, "disagree": 0}, "on_each_pair's_order": {"agree": 1, "disagree": 0}, "mean_difference": 0.0, "mean_absolute_difference_as_percent_of_the_mean_size": 0.3, "mean_absolute_difference_in_changes_between_members_as_percent_of_their_mean_size": 8.0}, "PBEsol against r²SCAN+rVV10": {"on_each_member's_sign": {"agree": 2, "disagree": 0}, "on_each_pair's_order": {"agree": 1, "disagree": 0}, "mean_difference": 0.018, "mean_absolute_difference_as_percent_of_the_mean_size": 5.2, "mean_absolute_difference_in_changes_between_members_as_percent_of_their_mean_size": 8.0}, "LDA against r²SCAN+rVV10": {"on_each_member's_sign": {"agree": 2, "disagree": 0}, "on_each_pair's_order": {"agree": 1, "disagree": 0}, "mean_difference": 0.0165, "mean_absolute_difference_as_percent_of_the_mean_size": 4.7, "mean_absolute_difference_in_changes_between_members_as_percent_of_their_mean_size": 20.0}}}, {"quantity": "the gap, in eV", "methods_and_checks": ["Plane-wave PAW DFT in VASP, for free-standing layers with static nuclei, each in its method's own structure. Any values in HSE06 or the RPA are instead single points on the r²SCAN+rVV10 structures. Each layer's type of structure is assumed, and it may never have been made in that form. The cell is hexagonal, with 5 atoms. In the polar form the planes are stacked as AbBcA from the bottom, so that the lower metal is fourfold and the upper one sixfold, and reversal swaps those. The polar shift is the middle anion's height over the metals' mean. A metal counts as sixfold if its second distance to that anion is under 1.38 times its first, unless both metals' are over 1.3 times and they have slid over 0.3 of the lattice constant from the stacking AbCaB. The barrier is the top of the path over the polar form, with that form's lattice held. Polarisations, energies and gaps weren't checked against measurements. r²SCAN+rVV10's polar displacements are 21% off those measured in bulk crystals."], "members": [{"member": "AlGaSe₃ (Se–Al–Se–Ga–Se from the bottom)", "note": "In r²SCAN+rVV10, r²SCAN, PBEsol and LDA another form lies lower. Its two polarities differ, and r²SCAN+rVV10's barrier back is 339 meV. In PBEsol and LDA its energies are single points with 18×18 k-points, which is finer than in most cases.", "r²SCAN+rVV10": 1.425, "r²SCAN": 1.455, "PBEsol": 1.045, "PBEsol with spin–orbit coupling": 1.036, "LDA": 0.989, "HSE06": 1.864}, {"member": "Ga₂Se₃", "note": "Its own record lists a doubt.", "r²SCAN+rVV10": 1.467, "r²SCAN": 1.439, "PBEsol": 1.011, "PBEsol with spin–orbit coupling": 1.007, "LDA": 0.997, "HSE06": 1.862}], "agreement": {"margin": 0.02, "all methods": {"on_each_member's_sign": {"agree": 2, "disagree": 0}, "on_each_pair's_order": {"agree": 0, "disagree": 1}}, "r²SCAN against r²SCAN+rVV10": {"on_each_member's_sign": {"agree": 2, "disagree": 0}, "on_each_pair's_order": {"agree": 0, "disagree": 0, "too_close_to_tell": 1}, "mean_difference": 0.001, "mean_absolute_difference_as_percent_of_the_mean_size": 2.0, "mean_absolute_difference_in_changes_between_members_as_percent_of_their_mean_size": 138.1}, "PBEsol against r²SCAN+rVV10": {"on_each_member's_sign": {"agree": 2, "disagree": 0}, "on_each_pair's_order": {"agree": 0, "disagree": 1}, "mean_difference": -0.418, "mean_absolute_difference_as_percent_of_the_mean_size": 28.9, "mean_absolute_difference_in_changes_between_members_as_percent_of_their_mean_size": 181.0}, "PBEsol with spin–orbit coupling against r²SCAN+rVV10": {"on_each_member's_sign": {"agree": 2, "disagree": 0}, "on_each_pair's_order": {"agree": 0, "disagree": 1}, "mean_difference": -0.425, "mean_absolute_difference_as_percent_of_the_mean_size": 29.4, "mean_absolute_difference_in_changes_between_members_as_percent_of_their_mean_size": 169.0}, "LDA against r²SCAN+rVV10": {"on_each_member's_sign": {"agree": 2, "disagree": 0}, "on_each_pair's_order": {"agree": 0, "disagree": 0, "too_close_to_tell": 1}, "mean_difference": -0.453, "mean_absolute_difference_as_percent_of_the_mean_size": 31.3, "mean_absolute_difference_in_changes_between_members_as_percent_of_their_mean_size": 81.0}, "HSE06 against r²SCAN+rVV10": {"on_each_member's_sign": {"agree": 2, "disagree": 0}, "on_each_pair's_order": {"agree": 0, "disagree": 0, "too_close_to_tell": 1}, "mean_difference": 0.417, "mean_absolute_difference_as_percent_of_the_mean_size": 28.8, "mean_absolute_difference_in_changes_between_members_as_percent_of_their_mean_size": 104.8}}}]}